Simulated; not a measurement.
{"formula": "Cu0.5Ag1.5O", "space_group": "Pn-3m", "property": "random alloy", "of": {"alloy": "(Cu1-xAgx)2O", "x": 0.75}, "method": {"name": "r²SCAN on a special quasirandom cell of 120 atoms, at 0 K and without the entropy of mixing; the gap is HSE06's without spin–orbit coupling, self-consistent on one k-point, plus what a dense mesh adds in the end members, and with degenerate band edges averaged", "program": "The DFT code, and icet 4.0 for the arrangement", "known_error": "In our tests on 80 compounds of Cu or Ag, HSE06 missed the measured gap by 0.35 eV on average, and was usually too narrow."}, "notes": ["The distances are means over each shared site's 2 nearest atoms.", "The formation energy is relative to fcc Ag, fcc Cu and O₂ molecules.", "Our list of phases has no other structure of this formula, so none was compared.", "r²SCAN binds monovalent Cu in oxides too weakly against divalent Cu and the metal, by about 0.1 eV for each Cu atom in our test against measurement. So it makes Cu₂O unstable against CuO and Cu, though the real one is stable."], "caution": "Some of these results are doubtful; see the notes after them.", "structure": {"origin_choice": 2, "cell": {"a": 4.629}, "sites": [[{"Cu": 0.25, "Ag": 0.75}, "4b", 0, 0, 0], ["O", "2a", 0.25, 0.25, 0.25]], "relaxed_in": "r²SCAN", "starting_structure": "one between the relaxed Cu2O and Ag2O, both begun in the structure of Cu2O, which is a measured one from the Crystallography Open Database"}, "values": {"band_gap_eV": 1.19, "band_gap_with_spin_orbit_eV": null, "gap_type": null, "bowing_at_this_x_eV": null, "end_members_gaps_in_this_structure_eV": {"Cu2O": 2.03, "Ag2O": 1.14}, "mixing_energy_meV_per_atom": -11.3, "interaction_parameter_eV_per_shared_site": -0.091, "formation_energy_eV_per_atom": -0.244, "density_g_per_cm3": 7.03, "volume_Å3_per_atom": 16.5, "volume_above_vegards_law_percent": 0.0, "mean_nearest_neighbour_distances_Å": {"Cu–O": 1.81, "Ag–O": 2.08}}, "ground_state": {"method": "r²SCAN", "program": "dft", "energy_above_hull_meV_per_atom": 98}, "notes_on_the_results": {"notes": ["The valence top has only 47% of its weight at Γ, unlike an end member's, so the gap counts as neither direct nor indirect. It may be narrower in a larger cell.", "The gap with spin–orbit coupling has no value, since the valence top's levels lie 0.12 eV apart in this cell, and the coupling moves them differently. Taken as it stands, the coupling's change of −0.11 eV would give 1.08 eV.", "The bowing has no value, since a band edge is unlike the end members'. Taken as they stand, the gaps would give 0.92 eV.", "By a learned potential, Ag2O would distort in this structure and gain 3 meV per atom. Its energy and volume leave that out, while the alloy's cell was free to distort, so the mixing energy may be too low, and the departure from Vegard's law may be the distortion's.", "Among measured and predicted phases the hull is of Ag3O (P-31m) and CuO (C2/c), and lies 109 meV per atom below the end members in this structure, from which the mixing energy is taken.", "The structure is the supercell's average, in Cu2O's symmetry, and the atoms lie up to 0.63 Å from its sites. A learned potential took the relaxation's first steps, and DFT finished it."]}, "run_times": {"this_property": ["r²SCAN single point, 10 runs (6 atoms): from 3 s (432 k-points) to 7 s (160 k-points) on 4 vCPUs (AMD EPYC), summing to 45 s.", "r²SCAN relaxation, 2 runs (6 atoms, 256 k-points, 5 steps): 7 s each on 4 vCPUs (AMD EPYC).", "r²SCAN relaxation (120 atoms, 2×2×2 k-mesh, 5 steps): 4.2 min on 16 vCPUs (AMD EPYC).", "r²SCAN single point with band energies, 6 runs (6 atoms): from 4 s (256 k-points, bands at 3 k-points) to 8 s (250 k-points, bands at 78 k-points) on 4 vCPUs (AMD EPYC), summing to 33 s.", "r²SCAN single point with band energies (120 atoms, 1 k-point, bands at 1 k-point): 36 s on 16 vCPUs (AMD EPYC).", "The learned potential PET-MAD, first guess at the structure, which DFT may not use (6 atoms): 11 s on 4 vCPUs (AMD EPYC).", "The learned potential PET-MAD, relaxations of the shaken end members, with the choice of their supercell (120 atoms): 4.0 min on 4 vCPUs (AMD EPYC).", "HSE06 single point with band energies, 4 runs (6 atoms, bands at 1 k-point): from 10 s (20 k-points) to 16 s (256 k-points) on 16 vCPUs (AMD EPYC), summing to 54 s.", "icet and the learned potential PET-MAD, search for a special quasirandom structure, and its relaxation to start DFT from (120 atoms): 4.6 min on 4 vCPUs (AMD EPYC).", "r²SCAN+SOC single point with band energies, 2 runs (6 atoms, 20 k-points, bands at 1 k-point): 8 s each on 4 vCPUs (AMD EPYC).", "r²SCAN+SOC single point with band energies (120 atoms, 1 k-point, bands at 1 k-point): 3.2 min on 16 vCPUs (AMD EPYC).", "HSE06 single point with unfolded bands (120 atoms, 1 k-point, bands at 1 k-point): 30 min on 32 vCPUs (AMD EPYC).", "Together these used 19 vCPU-hours.", "Its runs, timed or not, include those on its pure end members."]}}